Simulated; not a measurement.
{"guest": "Zn", "face": "hexagonal MoSi₂(10-11)", "about": "Zn in place of Mo, from the face inwards. That bears on whether it gathers at the face of a growing film of MoSi2, or is buried in it. The face was cut from the crystal with a = 4.61, c = 6.60 Å, with Si outermost.", "method": "Plane-wave PAW DFT in VASP 6.6.1, with its usual datasets at 450 eV. rev-vdW-DF2 made the structures, from the proposals of the learned potential PET-MAD. RPBE, BEEF-vdW and r²SCAN+rVV10 are single points on those, with all lengths scaled to each one's own lattice. The face is an ideal one, in a small cell with no other defect, and energies are electronic unless they say otherwise. The slab is Mo18Si40, 10.2 Å thick with its lowest 18 atoms held, in a cell of 0.71 nm² by 23.8 Å. Its k-mesh is 3×3 for structures and 4×4 shifted for energies, which are extrapolated from a Gaussian smearing of 0.2 eV, and have a dipole correction. The slab's runs have no spin, and each state was tested for a magnet from one start in rev-vdW-DF2. Against rev-vdW-DF2's, lengths are +0.5% in RPBE, +0.0% in BEEF-vdW, -0.5% in r²SCAN+rVV10. The guest is counted from solid Zn, and the atom that it replaces from solid Mo, which needn't be in equilibrium with this compound.", "search": "One Mo atom was replaced in each of 4 of its planes. At each site, PET-MAD relaxed 32 starts up to 1.5 Å off the site, and DFT the lowest one or two that stayed within 2.4 Å of it and left the other atoms on theirs. Any structure in which whole planes of the film had slid was set aside, even if lower, since these values are for the unfaulted film. The guest may be lower between the atoms, on top of the face, or where a neighbour has filled the site, none of which is sought here, and nor is any barrier.", "known_errors": ["Our check against measurements, mostly quoted ones, had only lone atoms in pure metals, with no halogen and only two on a lattice site. It added the interstitials' zero-point energies. For the deepest H's energy against the enthalpy of solution in the bulk, in 14 cases (H), rev-vdW-DF2 was off by a mean 0.11 eV (24% of their mean size), and by 21% in the changes between them, which met our mark. The first figure is 42% in RPBE, 52% in BEEF-vdW and 23% in r²SCAN+rVV10. For the face's state against the deepest, beside the enthalpy of segregation, in 15 cases (C, S, Si and H), rev-vdW-DF2 was off by a mean 0.29 eV (23% of their mean size), and by 56% in the changes between them, which missed our mark. The first figure is 25% in RPBE, 25% in BEEF-vdW and 30% in r²SCAN+rVV10. Those on a lattice site were off by 0.70 eV (50%) and 0.75 eV (79%), against measurements that we had marked beforehand as weak.", "In random samples, the differences between a case's states and tops moved by a mean 0.01 eV (1% of their mean size) and at most 0.10 eV, in 174 cases, with two more k-points each way in rev-vdW-DF2. Lone atoms' formation energies then moved by a mean 0.01 eV (1% of their mean size) and at most 0.14 eV, in 171 cases. The Bader charges' grid wasn't tested.", "Our DFT code, a second code with its own datasets, differed on the energies between states and tops by a mean 0.02 eV (1% of their mean size) and at most 0.14 eV, in 122 cases, and in r²SCAN+rVV10 by a mean 0.02 eV (1% of their mean size) and at most 0.15 eV, in 122 cases. It didn't repeat the formation energies.", "On lattice sites, a larger slab moved those differences in rev-vdW-DF2 by a mean 0.11 eV (13% of their mean size) and at most 0.53 eV, in 18 cases, and the formation energies by a mean 0.09 eV (5% of their mean size) and at most 0.59 eV, in 20 cases.", "Between the atoms, a larger slab moved those differences in rev-vdW-DF2 by a mean 0.08 eV (4% of their mean size) and at most 0.37 eV, in 9 cases, and the formation energies by a mean 0.05 eV (4% of their mean size) and at most 0.20 eV, in 9 cases.", "With three times the starts, on the same potential, 1 of 119 states and 1 of 15 tops were new or over 0.05 eV lower."], "sites": [{"site_under_the_outermost_atoms_Å": 1.2, "the_guest_lies": "beside or over the vacancy, rather than in it", "formation_energy_eV": {"rev-vdW-DF2": 1.59, "RPBE": 1.63, "BEEF-vdW": 1.68, "r²SCAN+rVV10": 1.87, "range": "0.28 eV, 17% of their mean size", "signs": "agree"}, "energy_over_that_at_4.6_Å_eV": {"rev-vdW-DF2": -1.74, "RPBE": -1.69, "BEEF-vdW": -1.78, "r²SCAN+rVV10": -1.72, "range": "0.09 eV, 5% of their mean size", "signs": "agree"}, "in_rev-vdW-DF2": {"move_off_the_site_Å": 1.26, "height_over_the_clean_face's_outermost_atoms_Å": -0.09, "nearest_neighbours_Å": {"Si": [2.5, 2.51, 2.77, 2.92], "Mo": [3.01]}, "bader_charge_e": 0.21, "largest_move_of_a_film_atom_Å": 0.21, "it_and_its_neighbours_Å": "Zn 0.00 0.00 -0.09; Si -0.50 -2.45 0.05; Si 1.40 2.04 -0.51; Si -1.76 2.14 0.04; Si 0.78 -1.81 -2.25; Mo 2.56 -0.07 -1.68"}}, {"site_under_the_outermost_atoms_Å": 1.7, "the_guest_lies": "beside or over the vacancy, rather than in it", "formation_energy_eV": {"rev-vdW-DF2": 1.82, "RPBE": 1.88, "BEEF-vdW": 1.99, "r²SCAN+rVV10": 2.11, "range": "0.29 eV, 15% of their mean size", "signs": "agree"}, "energy_over_that_at_4.6_Å_eV": {"rev-vdW-DF2": -1.51, "RPBE": -1.45, "BEEF-vdW": -1.47, "r²SCAN+rVV10": -1.48, "range": "0.06 eV, 4% of their mean size", "signs": "agree"}, "in_rev-vdW-DF2": {"move_off_the_site_Å": 1.62, "height_over_the_clean_face's_outermost_atoms_Å": -0.17, "nearest_neighbours_Å": {"Si": [2.5, 2.58, 2.63, 2.88], "Mo": [2.79]}, "bader_charge_e": 0.24, "largest_move_of_a_film_atom_Å": 0.5, "it_and_its_neighbours_Å": "Zn 0.00 0.00 -0.17; Si 0.49 -2.44 -0.36; Si 1.91 1.70 0.17; Si -1.16 2.35 -0.38; Mo -2.56 0.37 -1.21; Si -1.23 -1.60 -2.21"}}, {"site_under_the_outermost_atoms_Å": 2.4, "the_guest_lies": "in the site", "formation_energy_eV": {"rev-vdW-DF2": 2.71, "RPBE": 2.75, "BEEF-vdW": 2.87, "r²SCAN+rVV10": 2.93, "range": "0.22 eV, 8% of their mean size", "signs": "agree"}, "energy_over_that_at_4.6_Å_eV": {"rev-vdW-DF2": -0.61, "RPBE": -0.58, "BEEF-vdW": -0.59, "r²SCAN+rVV10": -0.66, "range": "0.08 eV, 13% of their mean size", "signs": "agree"}, "in_rev-vdW-DF2": {"move_off_the_site_Å": 0.18, "height_over_the_clean_face's_outermost_atoms_Å": -2.41, "nearest_neighbours_Å": {"Si": [2.57, 2.57, 2.59, 2.6, 2.6, 2.64, 2.65, 2.66, 3.06, 3.12], "Mo": [3.0, 3.07]}, "bader_charge_e": 0.18, "largest_move_of_a_film_atom_Å": 0.39, "it_and_its_neighbours_Å": "Zn 0.00 0.00 -2.41; Si 1.08 0.21 -0.09; Si 2.48 0.67 -2.19; Si -1.29 -0.33 -0.18; Si -1.28 -1.65 -3.96; Si 1.29 0.30 -4.65; Si -0.08 2.44 -3.42; Si -2.60 0.38 -2.80; Si 1.25 -2.12 -3.41; Mo -1.21 0.78 -5.04; Si -0.04 -2.63 -0.85; Mo 1.04 2.64 -1.22; Si -1.41 2.17 -0.66"}}, {"site_under_the_outermost_atoms_Å": 4.6, "the_guest_lies": "in the site", "formation_energy_eV": {"rev-vdW-DF2": 3.33, "RPBE": 3.33, "BEEF-vdW": 3.46, "r²SCAN+rVV10": 3.59, "range": "0.26 eV, 8% of their mean size", "signs": "agree"}, "in_rev-vdW-DF2": {"move_off_the_site_Å": 0.05, "height_over_the_clean_face's_outermost_atoms_Å": -4.53, "nearest_neighbours_Å": {"Si": [2.59, 2.61, 2.64, 2.65, 2.67, 2.74, 2.75, 2.77, 2.85, 2.86], "Mo": [3.09, 3.14, 3.15]}, "bader_charge_e": 0.28, "largest_move_of_a_film_atom_Å": 0.17, "it_and_its_neighbours_Å": "Zn 0.00 0.00 -4.53; Si 1.79 1.78 -3.95; Si -2.52 -0.67 -4.57; Si -1.15 -0.28 -6.89; Si 1.85 -0.55 -2.71; Si -0.07 -2.39 -3.34; Si 0.01 2.47 -5.73; Si 1.39 -2.04 -5.74; Si 1.36 0.50 -6.89; Si -1.40 2.16 -3.32; Si -1.38 -0.33 -2.04; Mo -1.11 -2.65 -5.67; Mo 3.08 -0.23 -5.11; Mo 0.49 1.40 -1.74"}}], "doubts": ["Some of these results are doubtful; see the notes after them."], "notes_on_the_results": {"doubts": ["The state at 2.4 Å isn't the lowest that was found. A structure with one of the film's atoms moved by over 1.5 Å lies 0.45 eV lower, in rev-vdW-DF2 on the structures' mesh, and such structures weren't sought for themselves."]}, "run_times": ["rev-vdW-DF2 single points on a crystal at several volumes in VASP, 3 runs (1 to 9 atoms): 353 to 502 s each on 16 vCPUs (AMD EPYC, Intel Xeon).", "RPBE single points on a crystal at several volumes in VASP, 3 runs (1 to 9 atoms): 25 to 166 s each on 16 vCPUs (AMD EPYC, Intel Xeon).", "BEEF-vdW single points on a crystal at several volumes in VASP, 3 runs (1 to 9 atoms): 263 to 733 s each on 16 vCPUs (AMD EPYC, Intel Xeon).", "r²SCAN+rVV10 single points on a crystal at several volumes in VASP, 3 runs (1 to 9 atoms): 94 to 584 s each on 16 vCPUs (AMD EPYC).", "a search with the learned potential PET-MAD, 5 runs (58 atoms): 49 to 113 s each on 16 vCPUs (AMD EPYC).", "rev-vdW-DF2 relaxation of a slab in VASP, with the learned potential PET-MAD choosing the steps, 8 runs (58 atoms): 481 to 899 s each on 16 vCPUs (AMD EPYC, Intel Xeon).", "rev-vdW-DF2 single point on a slab in VASP, with Bader's charges by critic2, 5 runs (58 atoms): 345 to 494 s each on 16 vCPUs (AMD EPYC, Intel Xeon).", "RPBE, BEEF-vdW and r²SCAN+rVV10 single points on a slab in VASP, 5 runs (58 atoms): 1,432 to 2,380 s each on 16 vCPUs (AMD EPYC, Intel Xeon).", "rev-vdW-DF2 test for spin in VASP, 5 runs (58 atoms): 1,044 to 1,298 s each on 16 vCPUs (AMD EPYC, Intel Xeon)."]}